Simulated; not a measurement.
{"formula": "BaScPt", "space_group": "P4/nmm", "property": "plasma frequency and Fermi velocity", "method": {"name": "r²SCAN+rVV10", "program": "The DFT code and BoltzTraP2 26.3.1", "known_error": "In our tests on 28 metals, its plasma frequencies missed the measured ones by 13% in the median and were mostly too high, most of all in the magnets Fe and FeSn, at 1.7 and 2.6 times the measured."}, "notes": ["BoltzTraP2 interpolated the bands from 288 irreducible k-points. The sums over the Fermi surface are at 300 K, without spin–orbit coupling. The plasma frequency is Drude's, unscreened. All electrons are taken to have one mean free path λ, which isn't calculated. Correlations that make electrons heavier are left out.", "These are the figures of the magnetic order that is given, and can change much with that order."], "caution": "The crystal's structure or ground state is in some doubt; see the notes after the results.", "values": {"plasma_frequency_eV": 1.64, "rms_fermi_velocity_1e5_m_per_s": 2.26, "resistivity_times_mean_free_path_1e-16_ohm_m2": 47.7, "lowest_plasma_frequency_eV": 0.95, "highest_plasma_frequency_eV": 1.9, "resistivity_times_mean_free_path_along_best_axis_1e-16_ohm_m2": 37.5, "resistivity_times_mean_free_path_along_worst_axis_1e-16_ohm_m2": 104}, "structure": {"origin_choice": 2, "cell": {"a": 4.468, "c": 9.211}, "sites": [["Ba", "2c", 0.25, 0.25, 0.3297], ["Sc", "2a", 0.75, 0.25, 0], ["Pt", "2c", 0.25, 0.25, 0.8351]], "relaxed_in": "r²SCAN+rVV10", "starting_structure": "a calculated one from the Alexandria database"}, "ground_state": {"method": "r²SCAN+rVV10", "program": "dft", "energy_above_hull_meV_per_atom": null, "magnetic_order": "antiferromagnetic"}, "notes_on_the_results": {"notes": ["The plasma frequency is 1.90 eV in the ab plane and 0.95 along c, with a root mean square of 1.64. On their own k-mesh, these sums have 0.62 states per eV and atom at the Fermi level.", "The resistivity times λ is 37.5 × 10⁻¹⁶ Ω m² in the ab plane and 104 along c, with a harmonic mean of 47.7.", "The remaining notes are on the crystal's structure and ground state.", "The spin density's absolute value adds up to 0.34 μB per formula unit, and the moments within atomic spheres, without their signs, to 0.02. Before it's relaxed, this state lies 2.1 meV per atom below the one without spin, and 2.2 on a finer k-mesh. DFT often gives a metal weak moments that the real one lacks, so this one's may not be real.", "A further run with spin–orbit coupling ended with markedly other moments than the ground state's, which may or may not be the coupling's doing.", "The energy above the hull has no value, since the competing phases weren't searched for spins that no one atom holds, which could lower them too. The crystal's state without spin lies at least 56 meV per atom above the hull, by our list of measured and predicted phases in the same method, and perhaps much more."]}, "run_times": {"this_property": ["r²SCAN+rVV10 single point with band energies, 5 runs (6 atoms, 512 k-points, spin-polarised): from 1.8 min (bands at 50 k-points) to 5.0 min (bands at 288 k-points) on 4 vCPUs (Intel Xeon), summing to 17 min.", "BoltzTraP2, band interpolation and Boltzmann transport, 3 runs (6 atoms): from 4 s (10 bands, 288 irreducible k-points) to 5 s (10 bands, 126 irreducible k-points) on 4 vCPUs, summing to 14 s.", "Together these used 70 vCPU-minutes."]}}